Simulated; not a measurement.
{"formula": "LiCePO", "space_group": "P4/nmm", "property": "relaxed structure and formation energy", "method": {"name": "r²SCAN", "program": "dft", "known_error": "On compounds other than oxides and halides in our tests, it missed measured formation enthalpies by 0.06 eV per atom and volumes by 1.6% on average. Its competing phases and elements may have used any of our builds. Put on one zero, their energies agreed within 0.13 meV per atom in nine of ten, but about one magnetic run in fifty ended in another state."}, "notes": ["A learned potential took the relaxation's first steps, and DFT finished it. No distortion of lower symmetry was looked for, except any that an order of spins or orbitals brings, so the crystal may be unstable against one.", "The hull is built from a list of measured and predicted phases of these elements, in the same method. Most of those were relaxed by a learned potential and then loosely by DFT, which in a few left the potential's cell as it was.", "The formation energy is relative to bcc Li, fcc Ce, black P (measured enthalpies usually start from red P or else from white P, which lies higher) and O₂ molecules.", "Our list of phases has no other structure of this formula, so none was compared."], "caution": "Some of these results are doubtful; see the notes after them.", "values": {"formation_energy_eV_per_atom": -2.138, "energy_above_hull_meV_per_atom": 38, "cohesive_energy_eV_per_atom": 5.08, "band_gap_eV": 0.24, "gap_is_direct": true, "least_direct_gap_eV": 0.24, "density_g_per_cm3": 4.99, "volume_Å3_per_atom": 16.13, "magnetic_order": "none", "dimensions_of_bonding": 3, "is_polar": false, "nearest_neighbours_Å": {"Ce–O": 2.32, "Li–P": 2.51}, "neighbours": {"Li": "4 P at 2.51 Å [LiP₄ tetrahedron, angles 100 to 114°]", "Ce": "4 O at 2.32 Å and 4 P at 3.08 Å", "P": "4 Li at 2.51 Å and 4 Ce at 3.08 Å", "O": "4 Ce at 2.32 Å"}, "shortest_distances_of_other_pairs_Å": {"Li–Li": 2.73, "Li–Ce": 3.61, "Ce–Ce": 3.75}, "lowest_mixture_of_other_formulas": [{"formula": "Li3CeP2", "space_group": "P-3m1", "share_of_atoms": 0.339, "formation_energy_eV_per_atom": -1.135, "structure_is_by_analogy": true}, {"formula": "Ce7O12", "space_group": "R-3", "share_of_atoms": 0.226, "formation_energy_eV_per_atom": -3.749, "structure_is_from": "the Materials Project"}, {"formula": "CeP", "space_group": "Fm-3m", "share_of_atoms": 0.22, "formation_energy_eV_per_atom": -1.767, "structure_is_from": "the Materials Project"}, {"formula": "Li3PO4", "space_group": "Pmn2_1", "share_of_atoms": 0.214, "formation_energy_eV_per_atom": -2.588, "structure_is_from": "the Materials Project"}], "energy_above_that_mixture_meV_per_atom": 38}, "structure": {"origin_choice": 2, "cell": {"a": 3.855, "c": 8.682}, "sites": [["Li", "2a", 0.75, 0.25, 0], ["Ce", "2c", 0.25, 0.25, 0.352], ["P", "2c", 0.25, 0.25, 0.8141], ["O", "2b", 0.75, 0.25, 0.5]], "relaxed_in": "r²SCAN", "before_relaxation": {"source": "a calculated one, made by putting other elements into a structure from the Materials Project or the Crystallography Open Database and relaxing it with the learned potential PET-OMat", "space_group": "P4/nmm", "origin_choice": 2, "cell": {"a": 3.864, "c": 8.679}, "sites": [["Li", "2a", 0.75, 0.25, 0], ["Ce", "2c", 0.25, 0.25, 0.3518], ["P", "2c", 0.25, 0.25, 0.8133], ["O", "2b", 0.75, 0.25, 0.5]]}}, "notes_on_the_results": {"notes": ["With a gap as narrow as this crystal's, r²SCAN can put the wrong valley lowest, as it does in Ge.", "Through its 4 P, Li shares edges with 4 Li and 4 Ce, and corners with 4 Li (Li–P–Li 100°) and 8 Ce. Through its 4 P and 4 O, Ce shares faces with 4 Ce, edges with 4 Li and 4 Ce, and corners with 8 Li and 4 Ce.", "No moments survive from a start with parallel spins.", "The band gap is direct, at Γ. The conduction bands are as low at a point near k = (0.35, 0, 0.5), to within 0.01 eV. Here k is in the reciprocal axes of the conventional cell.", "In r²SCAN, a gap as narrow as this crystal's is often half the real one, or less."]}, "run_times": {"relaxation_and_ground_state": ["r²SCAN single point, 5 runs (8 atoms): from 8 s (100 k-points, light settings) to 16 s (512 k-points) on 4 vCPUs (Intel Xeon), summing to 57 s.", "r²SCAN relaxation (8 atoms, 144 k-points, 6 steps): 18 s on 4 vCPUs (Intel Xeon).", "r²SCAN single point with band energies, 3 runs (8 atoms, 192 k-points): from 9 s (bands at 3 k-points) to 19 s (bands at 112 k-points) on 4 vCPUs (Intel Xeon), summing to 41 s.", "Together these used 7.7 vCPU-minutes."]}}